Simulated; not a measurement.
{"formula": "Li4SbS4", "space_group": "Cmcm", "property": "orbital make-up of the electronic states", "method": {"name": "r²SCAN, with Löwdin's projections of the states", "program": "our DFT code", "known_error": "In our tests on 61 crystals, our DFT code and VASP agreed within 0.05 eV on a centre and 1 point on a share nine times in ten, but another choice of orbitals often changes a share by 10 to 60% of itself, and typically moves a centre by 0.1 eV, or by 0.3 for an early metal's d and 0.7 for a metal's p."}, "notes": ["Our DFT code projects the states on free atoms' orbitals, made orthogonal by Löwdin's method, and our own script averages over energy, so counts and shares are approximate.", "A shell's centre is the mean energy of the middle 80% of its filled states, over all its element's atoms, and its marks are the means around their 10% and 90% points. Its count includes its share of the bonds, so a formally empty shell has one too.", "Energies are from the valence-band top, and states are counted down to −17 eV. A shell may have gaps between its marks, so its centre is a mean and needn't be a level. Weight in a distant band can pull a mark far out, and the centre too.", "The shares of the highest filled and the lowest empty state are means over any states that are degenerate with them. Those within 0.3 eV can differ, since a flatter band nearby can outweigh that state.", "The rest of the states lies in shells that aren't named, such as most elements' outer s, or in no orbital, as between the atoms. Most metals' empty p shells aren't projected on, so their neighbours' counts and shares take in part of that weight.", "These states are calculated without spin–orbit coupling, which would split Sb 5p.", "The remaining notes are on the crystal's structure and ground state.", "r²SCAN can choose the wrong magnetic order, or give one to a crystal that really has none."], "caution": "The crystal's structure or ground state is in some doubt; see the notes after the results.", "structure": {"cell": {"a": 10.613, "b": 8.804, "c": 7.809}, "sites": [["Li", "8e", 0.1517, 0, 0], ["Li", "8g", 0.1534, 0.2753, 0.25], ["Sb", "4c", 0, 0.6292, 0.25], ["S", "8f", 0, 0.2139, 0.0052], ["S", "8g", 0.2276, 0.5362, 0.25]], "relaxed_in": "r²SCAN", "starting_structure": "a calculated one from the Alexandria database"}, "values": {"filled_shells": {"Sb 5s": {"electrons_per_atom": 1.6, "centre_eV": -9.7, "lower_mark_eV": -13.9, "upper_mark_eV": -2.8}, "Sb 5p": {"electrons_per_atom": 2.4, "centre_eV": null, "lower_mark_eV": null, "upper_mark_eV": -3.1}, "S 3p": {"electrons_per_atom": 5.0, "centre_eV": -2.58, "lower_mark_eV": -4.6, "upper_mark_eV": -1.4}}, "shares_within_0.3_eV_of_the_valence_band_top_percent": {"S 3p": 66, "Sb 5s": 18, "Sb 5p": 8, "the rest": 7}, "shares_within_0.3_eV_of_the_conduction_band_bottom_percent": {"S 3p": 66, "Sb 5s": 20, "Sb 5p": 7, "the rest": 7}, "shares_of_the_highest_filled_state_percent": {"S 3p": 68, "Sb 5s": 18, "Sb 5p": 9, "the rest": 5}, "shares_of_the_lowest_empty_state_percent": {"S 3p": 69, "Sb 5s": 21, "Sb 5p": 3, "the rest": 7}}, "ground_state": {"method": "r²SCAN", "program": "our DFT code", "energy_above_hull_meV_per_atom": 86, "magnetic_order": "antiferromagnetic"}, "notes_on_the_results": {"notes": ["Part of Sb 5p lies far down, among the s bands, which pull its lower mark down to −12.6 eV, and can pull its centre too, which comes out at −5.50 eV, so neither is given as a value.", "The remaining notes are on the crystal's structure and ground state.", "In r²SCAN, a gap as narrow as this crystal's is often half the real one, or less."]}, "run_times": {"this_property": ["Our DFT code, r²SCAN single point with density of states (18 atoms, 100 k-points, 448-point k-mesh for the density of states, spin-polarised): 91 s on 16 vCPUs (Intel Xeon)."]}}